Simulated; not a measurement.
{"formula": "InIrO4", "space_group": "P2/c", "property": "Bader charges", "method": {"name": "r²SCAN, with Bader's analysis of the density", "program": "our DFT code", "known_error": "In our tests on over 100 crystals, our DFT code's and VASP's mean charges of an element differed by 0.01 e in the median, and by about 0.3 e at most, in perchlorates, where our DFT code's match a calculation with all the electrons."}, "notes": ["Sites are numbered by element in the order of the structure's list, and are given only where an element's atoms differ by 0.05 e or more.", "A Bader charge is not an oxidation state: in a salt it's usually smaller, and in an alloy it also counts how the atoms share the space.", "Our own script averages the atoms' charges, and gives any maximum of the density on a bond between two like atoms of a non-metal or metalloid to those atoms.", "Electrons between the atoms, as in an electride, count as an atom's unless the density has a maximum there.", "The values leave out spin–orbit coupling.", "The remaining notes are on the crystal's structure and ground state.", "Without a U, r²SCAN can turn an insulating oxide or halide with moments into a metal.", "The magnetic orders were compared without spin–orbit coupling, which is strong on Ir, and can change which is lowest.", "r²SCAN can give a metal moments that are too large, or that the real one lacks, and can choose the wrong order."], "caution": "The crystal's structure or ground state is in some doubt; see the notes after the results.", "values": {"mean_charges_e": {"In": 2.02, "Ir": 2.07, "O": -1.02}, "charges_of_unlike_sites_e": {"O1": -1.05, "O2": -0.99}, "mean_basin_volumes_Å3": {"In": 11.6, "Ir": 11.6, "O": 11.9}}, "structure": {"cell": {"a": 4.616, "b": 5.768, "c": 5.313, "beta": 92.75}, "sites": [["In", "2e", 0, 0.1615, 0.25], ["Ir", "2f", 0.5, 0.6448, 0.25], ["O", "4g", 0.2467, 0.1269, 0.596], ["O", "4g", 0.2839, 0.3967, 0.0607]], "relaxed_in": "r²SCAN", "starting_structure": "a calculated one from the Open Quantum Materials Database"}, "ground_state": {"method": "r²SCAN", "program": "our DFT code", "energy_above_hull_meV_per_atom": 81, "magnetic_order": "antiferromagnetic"}, "notes_on_the_results": {"notes": ["The remaining notes are on the crystal's structure and ground state.", "Another structure of this formula, one from OQMD in space group P2_1/c, lies 56 meV per atom below the crystal.", "By the formula's charges, its Ir has four 5d electrons, and in an octahedron spin–orbit coupling usually leaves such an ion with no moment (J = 0). So the real crystal may well have no moments on Ir, and no order of them. In our tests K₂OsBr₆ and Ba₂YIrO₆ kept their moments even with the coupling, though both are really non-magnetic (Warzanowski et al., doi:10.1103/PhysRevB.108.125120, 2023; and Hammerath et al., arXiv:1707.06027, 2017)."]}, "run_times": {"this_property": ["Our DFT code, r²SCAN single point with Bader charges (24 atoms, 336 k-points, spin-polarised): 53 s on 16 vCPUs (AMD EPYC)."]}}